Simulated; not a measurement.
{"material": "amorphous Ge₉Se₇₅S₁₆", "family": "infrared chalcogenide glasses", "design": {"base": "Se", "second": "Ge", "second_percent": 9, "third": "S", "third_percent": 16, "fourth": null, "fourth_percent": 0}, "nominal_atomic_percent": {"Ge": 9.0, "S": 16.0, "Se": 75.0}, "method": "One cell of this glass, which learned potentials quenched from the melt and DFT then relaxed. One cell's values scatter about the glass's. The melts were cooled under a load, which was chosen to bring six trial glasses near their measured densities. So fast a quench leaves more disorder than a real glass has, and the composition may really crystallise or unmix. VASP then calculated the cells in r²SCAN+rVV10 at one k-point, without spin. A learned potential proposes how the ions follow a strain or a field, and directions in which it slides are pinned. That can leave one cell's modulus a fifth too high. The moduli are Voigt's averages, an upper bound. Neighbours are counted within 0.4 Å of the sum of their covalent radii but not across four-membered rings, and their means are over the atoms. The mean bond length averages each kind of bond's median. The formation energy is from the elements' crystals and molecules, with no correction. The electrons' responses are plain r²SCAN's. The spectrum is of independent electrons on a finer mesh, with the empty bands raised by HSE06's shift. Tauc's line is fitted where α is 100,000 to 400,000 per cm. The index is at 1550 nm, from that spectrum alone. The index leaves out the defects' absorption, below the Tauc gap or under 0.25 eV in r²SCAN. A nearly gapless cell's index can be a fifth from the others'.", "check_against_measurements": {"summary": "Against measurements on chalcogenide films and glasses, this method's mean error, and its root-mean-square error in a change, were: density 3% low and 4% (32 cases, and 1 with no value); Young's modulus 14% low and 20% (32 cases); index 7% high and 11% (18 cases); dielectric constant κ 4% high and 24% (8 cases, and 2 with no value); Tauc gap 22% low and 29% (27 cases). Over amorphous materials of all sorts, they were 1% high and 2% for 50 bond lengths, and 1% high and 13% for 53 coordination numbers. Between like materials the Tauc gap did no better than predicting no change. There were too few cases to judge dielectric constant κ. No formation energy or thermal conductivity was compared.", "properties": {"density": {"bar": "met", "least_change_taken_as_resolved": "10%"}, "Young's modulus": {"bar": "missed, with an error in a change of 20%, against a bar of 13% and 44% for predicting no change", "least_change_taken_as_resolved": "22%"}, "refractive index": {"bar": "missed, with an error in a change of 11%, against a bar of 3.5% and 22% for predicting no change", "least_change_taken_as_resolved": "13%"}, "mean bond length": {"bar": "missed, with an error in a change of 2.7% among films, against a bar of 2% and 22% for predicting no change", "least_change_taken_as_resolved": "4%"}, "mean coordination number": {"bar": "missed, with an error in a change of 13% (15% among films), against a bar of 10% and 69% for predicting no change", "least_change_taken_as_resolved": "17%"}}, "failed": {"Tauc gap, between like materials": "an error in a change of 29%, against a bar of 9% and 24% for predicting no change"}}, "atoms_in_the_cell": {"Ge": 9, "S": 16, "Se": 75}, "density_g_per_cm3": 3.839, "youngs_modulus_gpa": 13.317, "mean_coordination": 2.18, "mean_bond_length_angstrom": 2.327, "formation_energy_ev_per_atom": 0.013, "bulk_modulus_gpa": 11.294, "shear_modulus_gpa": 5.108, "failures": [], "structure_from_the_learned_potential": {"cubic_cell_side_angstrom": 14.444, "positions_angstrom": {"Ge": [[11.989, 10.508, 1.119], [7.086, 9.323, 1.827], [5.177, 10.441, 3.836], [10.902, 11.454, 7.992], [9.844, 4.372, 10.868], [11.962, 8.934, 9.37], [10.132, 9.179, 3.636], [12.055, 13.712, 14.238], [5.206, 0.271, 14.117]], "S": [[9.927, 1.59, 4.595], [1.8, 14.263, 8.098], [11.403, 2.088, 12.988], [1.424, 6.416, 9.301], [8.499, 3.206, 9.451], [10.238, 11.027, 2.408], [11.633, 11.615, 13.678], [6.602, 11.62, 9.227], [13.437, 14.202, 4.951], [6.996, 11.3, 2.865], [11.222, 0.131, 12.323], [3.489, 8.214, 10.792], [3.229, 5.187, 6.014], [8.621, 4.407, 12.749], [12.143, 8.181, 3.697], [1.693, 3.999, 3.437]], "Se": [[7.09, 7.297, 13.511], [8.49, 5.145, 4.472], [9.224, 6.177, 13.912], [9.66, 6.587, 10.034], [1.26, 11.237, 13.507], [9.57, 11.882, 6.092], [8.963, 3.124, 5.765], [12.243, 8.239, 0.37], [14.161, 5.372, 0.252], [0.86, 8.329, 8.39], [7.754, 0.959, 11.818], [13.981, 11.055, 2.279], [8.701, 14.435, 1.55], [14.42, 4.914, 4.413], [9.88, 10.072, 9.638], [11.163, 5.068, 2.356], [12.802, 10.115, 7.493], [11.516, 6.72, 8.592], [6.098, 4.776, 1.452], [0.431, 1.011, 3.831], [8.237, 6.238, 6.516], [11.886, 4.697, 0.14], [8.604, 7.674, 2.638], [12.474, 3.714, 3.711], [3.86, 4.502, 0.686], [5.356, 3.3, 4.449], [14.379, 14.127, 0.188], [3.306, 12.748, 1.717], [9.098, 9.612, 5.751], [11.498, 8.232, 12.629], [3.516, 3.72, 11.46], [6.401, 5.299, 7.655], [6.194, 12.651, 13.401], [13.983, 1.477, 1.698], [3.801, 1.427, 11.036], [4.475, 6.564, 7.19], [6.348, 0.263, 6.342], [8.544, 14.385, 3.919], [3.089, 0.475, 13.048], [5.485, 8.31, 9.968], [12.004, 3.321, 11.27], [2.283, 3.703, 7.356], [8.38, 13.448, 12.931], [4.789, 12.947, 9.097], [13.326, 9.109, 11.277], [0.534, 12.48, 7.703], [9.744, 1.811, 8.35], [1.787, 11.61, 11.186], [0.358, 1.267, 8.86], [0.228, 0.649, 11.151], [0.327, 12.489, 5.344], [3.478, 10.594, 6.879], [2.107, 7.859, 13.946], [4.735, 0.258, 1.981], [11.581, 13.489, 8.976], [14.229, 12.787, 10.974], [11.044, 0.431, 1.606], [2.96, 10.029, 0.043], [5.857, 0.522, 8.614], [1.193, 3.948, 11.593], [7.559, 9.519, 13.946], [0.759, 3.453, 13.878], [9.301, 14.094, 9.275], [1.961, 8.833, 6.353], [4.922, 8.537, 2.4], [5.611, 9.964, 6.13], [4.537, 1.304, 5.231], [0.38, 4.855, 8.138], [6.294, 10.35, 10.949], [13.251, 10.006, 4.319], [3.76, 6.923, 12.633], [6.649, 2.069, 13.594], [6.601, 2.722, 2.465], [2.469, 5.688, 2.115], [3.298, 11.907, 3.891]]}}, "structure_relaxed_by_dft": {"cubic_cell_side_angstrom": 14.528, "positions_angstrom": {"Ge": [[12.039, 10.621, 1.127], [7.093, 9.397, 1.852], [5.264, 10.535, 3.953], [10.872, 11.448, 8.054], [9.891, 4.386, 10.945], [12.007, 8.923, 9.412], [10.177, 9.222, 3.619], [12.143, 13.87, 14.344], [5.244, 0.236, 14.241]], "S": [[9.959, 1.576, 4.643], [1.904, 14.353, 8.051], [11.544, 2.18, 13.032], [1.432, 6.492, 9.351], [8.544, 3.215, 9.507], [10.327, 11.132, 2.482], [11.67, 11.765, 13.783], [6.678, 11.745, 9.309], [13.54, 14.212, 4.843], [7.083, 11.363, 2.933], [11.317, 0.195, 12.411], [3.555, 8.319, 10.774], [3.289, 5.259, 6.098], [8.668, 4.421, 12.841], [12.19, 8.205, 3.698], [1.724, 4.063, 3.539]], "Se": [[7.017, 7.295, 13.669], [8.443, 5.137, 4.474], [9.172, 6.217, 14.017], [9.725, 6.607, 10.108], [1.362, 11.398, 13.569], [9.492, 11.863, 6.169], [8.904, 3.115, 5.759], [12.265, 8.348, 0.36], [14.206, 5.496, 0.085], [0.892, 8.403, 8.395], [7.76, 0.98, 11.925], [14.094, 11.007, 2.268], [8.807, 14.502, 1.561], [14.458, 4.91, 4.426], [9.882, 9.974, 9.658], [11.24, 5.075, 2.317], [12.839, 10.185, 7.574], [11.604, 6.673, 8.678], [6.047, 4.821, 1.469], [0.487, 0.971, 3.795], [8.308, 6.237, 6.528], [11.959, 4.784, 0.073], [8.669, 7.728, 2.558], [12.552, 3.695, 3.644], [3.828, 4.554, 0.674], [5.345, 3.329, 4.505], [14.477, 14.257, 0.147], [3.365, 12.798, 1.802], [9.096, 9.59, 5.734], [11.49, 8.272, 12.71], [3.495, 3.715, 11.588], [6.492, 5.363, 7.765], [6.325, 12.726, 13.582], [14.113, 1.503, 1.708], [3.861, 1.437, 11.111], [4.553, 6.598, 7.327], [6.364, 0.248, 6.356], [8.651, 14.433, 3.93], [3.171, 0.318, 13.039], [5.601, 8.441, 10.067], [12.07, 3.376, 11.251], [2.356, 3.768, 7.421], [8.487, 13.601, 13.06], [4.87, 13.087, 9.214], [13.335, 9.13, 11.355], [0.61, 12.58, 7.647], [9.741, 1.816, 8.357], [1.707, 11.597, 11.186], [0.442, 1.23, 8.871], [0.29, 0.572, 11.151], [0.354, 12.519, 5.303], [3.593, 10.664, 7.007], [2.093, 7.943, 13.945], [4.682, 0.302, 2.017], [11.524, 13.443, 9.168], [14.246, 12.799, 10.987], [11.134, 0.536, 1.619], [3.005, 10.084, 14.502], [5.986, 0.535, 8.653], [1.158, 3.872, 11.641], [7.433, 9.554, 14.013], [0.752, 3.521, 13.958], [9.285, 14.196, 9.312], [2.036, 8.957, 6.412], [4.96, 8.616, 2.533], [5.713, 9.987, 6.243], [4.548, 1.311, 5.277], [0.425, 4.912, 8.196], [6.384, 10.476, 11.041], [13.316, 10.026, 4.317], [3.74, 7.016, 12.619], [6.666, 2.058, 13.736], [6.578, 2.776, 2.488], [2.518, 5.718, 2.203], [3.41, 12.032, 4.014]]}}, "run_times": ["melt and quench on a learned NEP in LAMMPS, and an anneal on PET-MAD-S 1.6, 6 runs (100 atoms): 706 to 990 s each on 4 vCPUs (AMD EPYC, Intel Xeon).", "r²SCAN+rVV10 relaxation in VASP, 6 runs (100 atoms): 595 to 2,080 s each on 16 vCPUs (AMD EPYC, Intel Xeon).", "r²SCAN response to a field in VASP, 4 runs (100 atoms): 1,638 to 2,418 s each on 16 vCPUs (AMD EPYC, Intel Xeon).", "r²SCAN+rVV10 force constants in VASP, 4 runs (100 atoms): 635 to 904 s each on 16 vCPUs (AMD EPYC, Intel Xeon).", "r²SCAN+rVV10 elastic constants in VASP, 6 runs (100 atoms): 849 to 1,435 s each on 16 vCPUs (AMD EPYC, Intel Xeon).", "HSE06 levels in VASP, 4 runs (100 atoms): 166 to 228 s each on 16 vCPUs (AMD EPYC, Intel Xeon).", "r²SCAN optical spectrum in VASP, 4 runs (100 atoms): 501 to 804 s each on 16 vCPUs (AMD EPYC, Intel Xeon)."]}